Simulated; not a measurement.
{"formula": "La3Pt7B2", "space_group": "R-3m", "property": "optical response and colour of a metal", "method": {"name": "r²SCAN", "program": "dft", "known_error": "In our tests on 21 metals, its reflectance near 633 nm missed the measured one by 4 percentage points in the median, but by 19 to 28 in copper, TiN and AuAl₂, and in an earlier test by 38 in VN."}, "notes": ["The spectrum is that of independent particles, without local fields or spin–orbit coupling. The free electrons' damping isn't calculated, but taken as 0.1 eV. The transitions between bands are smeared by 0.1 eV, and their lifetimes, which would smooth peaks and dips, are left out.", "A reflectance is a flat surface's at normal incidence, and the colour is that of its mirror reflection in daylight. They and ε are means over polarisations. The film is free-standing and has that mean ε, and the sunlight is AM1.5G. The sphere is far smaller than the wavelength, and a value for a range is a mean over photon energy.", "r²SCAN misplaces the f levels of La, so the transitions from or to them are unreliable.", "The lowest plasmon is taken as the first energy at which ε₁ rises through zero with an ε₂ under 2, or under 5 if that zero is sharp. The strongest peak of energy loss can lie far higher. Over 8 eV ε₁ often grazes zero, so the plasmon can be many eV wide, and another zero could have counted. Its energy hasn't been tested against measurement."], "structure": {"cell": {"a": 5.575, "c": 23.289}, "sites": [["La", "3a", 0, 0, 0], ["La", "6c", 0, 0, 0.1451], ["Pt", "3b", 0, 0, 0.5], ["Pt", "18h", 0.1661, 0.8339, 0.3992], ["B", "6c", 0, 0, 0.3306]], "relaxed_in": "r²SCAN", "starting_structure": "a calculated one from the Alexandria database"}, "values": {"unscreened_plasma_energy_of_free_electrons_eV": 3.3, "least_unscreened_plasma_energy_over_polarisations_eV": 2.88, "polarisation_of_plasmon_and_onset": "along c", "lowest_plasmon_eV": 12.61, "interband_onset_eV": null, "reflectance_percent": {"450 nm": 45, "550 nm": 51, "633 nm": 57, "650 nm": 58}, "permittivity_at_633_nm": {"ε1": -2.1, "ε2": 22}, "interband_ε2": {"0.5 eV": 54, "0.75 eV": 41, "1 eV": 32, "1.25 eV": 27, "1.5 eV": 26, "2 eV": 21, "3 eV": 15, "5 eV": 8.3}, "plasmonic_quality_−ε1/ε2_at_633_nm": 0.09, "colour_CIELAB": {"L*": 77, "a*": 3, "b*": 7, "C*": 7}, "sunlight_absorbed_by_an_opaque_piece_percent": 44, "daylight_through_a_10_nm_film_percent": 25, "width_of_hyperbolic_range_eV": 0.0, "absorption_of_a_small_sphere_in_water_um2_per_um3": {"400 to 700 nm": 15, "700 to 1350 nm": 4.7}, "mean_interband_ε2_from_800_to_2500_nm": 34}, "ground_state": {"method": "r²SCAN", "program": "dft", "energy_above_hull_meV_per_atom": 70, "magnetic_order": "none"}, "notes_on_the_results": {"notes": ["The free electrons' plasma energy is 3.30 eV (2.9 across c and 4.0 along c). The plasmon is given for light polarised along c, where the crystal conducts best. That polarisation's ε₁ first rises through zero at 1.14 eV, but with an ε₂ of 27 that is too damped to count as a plasmon. The lowest zero that is sharp, or has little loss, is the plasmon at 12.61 eV.", "For light polarised along c, the ε₂ of the transitions between bands is already over 1 at 0.3 eV, the lowest energy that is looked at, so no onset is given. A clear window, in which it stays under 1 just above the plasmon, is looked for only where the plasmon lies under 5 eV.", "The absorption of a small sphere of it in water has no strong, clear peak between 0.5 and 5 eV, but rises to 55 μm² per μm³ by 5 eV. The sphere's plasmon needs ε₁ near −3.5 and a small ε₂.", "From 2.81 eV to 4.27 eV, ε₁ is negative for one polarisation and positive for another, and that is the widest of several such stretches. But to count as hyperbolic it has to be larger in size than ε₂ in both, and no such range is 0.05 eV wide. Within that stretch it comes nearest at 3.13 eV, where ε is 3.0 + 14i across c and −3.6 + 16i along c."]}, "run_times": {"this_property": ["r²SCAN single point with independent-particle optics (12 atoms, 320 k-points, 217 bands, k·p interpolation between the k-points): 2.7 min on 4 vCPUs (Intel Xeon)."]}}